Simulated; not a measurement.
{"formula": "ScTiCu4ZnGa", "space_group": "P4/mmm", "property": "optical response and colour of a metal", "method": {"name": "r²SCAN", "program": "dft", "known_error": "In our tests on 21 metals, its reflectance near 633 nm missed the measured one by 4 percentage points in the median, but by 19 to 28 in copper, TiN and AuAl₂, and in an earlier test by 38 in VN."}, "notes": ["The spectrum is that of independent particles, without local fields or spin–orbit coupling. The free electrons' damping isn't calculated, but taken as 0.1 eV. The transitions between bands are smeared by 0.1 eV, and their lifetimes, which would smooth peaks and dips, are left out.", "A reflectance is a flat surface's at normal incidence, and the colour is that of its mirror reflection in daylight. They and ε are means over polarisations. The film is free-standing and has that mean ε, and the sunlight is AM1.5G. The sphere is far smaller than the wavelength, and a value for a range is a mean over photon energy. The dip is the lowest clear local minimum from 390 to 750 nm, and its place is only rough.", "r²SCAN puts the filled d bands of Cu too high, so any transitions from them begin too low, in a true metal by some tenths of an eV.", "The lowest plasmon is taken as the first energy at which ε₁ rises through zero with an ε₂ under 2, or under 5 if that zero is sharp. The strongest peak of energy loss can lie far higher. Over 8 eV ε₁ often grazes zero, so the plasmon can be many eV wide, and another zero could have counted. Its energy hasn't been tested against measurement."], "values": {"unscreened_plasma_energy_of_free_electrons_eV": 4.17, "polarisation_of_plasmon_and_onset": "none, as they are those of the mean ε", "lowest_plasmon_eV": 14.48, "interband_onset_eV": null, "reflectance_percent": {"450 nm": 38, "550 nm": 40, "633 nm": 46, "650 nm": 48}, "permittivity_at_633_nm": {"ε1": -0.09, "ε2": 12}, "dip_in_reflectance": {"wavelength_nm": 500, "reflectance_percent": 38}, "interband_ε2": {"0.5 eV": 38, "0.75 eV": 30, "1 eV": 28, "1.25 eV": 30, "1.5 eV": 21, "2 eV": 12, "3 eV": 12, "5 eV": 14}, "plasmonic_quality_−ε1/ε2_at_633_nm": 0.01, "colour_CIELAB": {"L*": 70, "a*": 5, "b*": 3, "C*": 6}, "sunlight_absorbed_by_an_opaque_piece_percent": 48, "daylight_through_a_10_nm_film_percent": 38, "width_of_hyperbolic_range_eV": 0.0, "absorption_of_a_small_sphere_in_water_um2_per_um3": {"400 to 700 nm": 16, "700 to 1350 nm": 6.2}, "mean_interband_ε2_from_800_to_2500_nm": 29}, "structure": {"cell": {"a": 4.278, "c": 6.005}, "sites": [["Sc", "1a", 0, 0, 0], ["Ti", "1d", 0.5, 0.5, 0.5], ["Cu", "4i", 0, 0.5, 0.2653], ["Zn", "1b", 0, 0, 0.5], ["Ga", "1c", 0.5, 0.5, 0]], "relaxed_in": "r²SCAN", "starting_structure": "a calculated one from the Open Quantum Materials Database"}, "ground_state": {"method": "r²SCAN", "program": "dft", "energy_above_hull_meV_per_atom": 14, "magnetic_order": "none"}, "notes_on_the_results": {"notes": ["The free electrons' plasma energy is 4.17 eV (4.2 across c and 4.1 along c). The mean ε₁ first rises through zero at 0.96 eV, but with an ε₂ of 30 that is too damped to count as a plasmon. The lowest zero that is sharp, or has little loss, is the plasmon at 14.48 eV.", "Up to 8 eV, the mean ε₂ of the transitions between bands has a local peak of 16 at 4.0 eV. It is already over 1 at 0.3 eV, the lowest energy that is looked at, so no onset is given. A clear window, in which it stays under 1 just above the plasmon, is looked for only where the plasmon lies under 5 eV.", "At 633 nm, by axis, ε is 0.55 + 13i across c and −1.4 + 10i along c.", "The absorption of a small sphere of it in water has no strong, clear peak between 0.5 and 5 eV, but rises to 40 μm² per μm³ by 5 eV. The sphere's plasmon needs ε₁ near −3.5 and a small ε₂.", "From 4.29 eV to 4.66 eV, ε₁ is negative for one polarisation and positive for another, and that is the widest of several such stretches. But to count as hyperbolic it has to be larger in size than ε₂ in both, and no such range is 0.05 eV wide. Within that stretch it comes nearest at 4.37 eV, where ε is 1.1 + 14i across c and −1.2 + 15i along c."]}, "run_times": {"this_property": ["r²SCAN single point with independent-particle optics (8 atoms, 490 k-points, 245-point k-mesh for the optics, 109 bands, k·p interpolation between the k-points): 67 s on 4 vCPUs (AMD EPYC)."]}}